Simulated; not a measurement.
{"formula": "V2FeCoIr2Al2", "space_group": "P-4m2", "property": "magnetocrystalline anisotropy and orbital moments", "method": {"name": "r²SCAN with spin–orbit coupling, in the projected form, by second variation, summed by tetrahedra", "program": "dft", "known_error": "On 20 ferromagnetic metals in our tests, given their measured structures and orders, it had the measured easy direction for 16 and the anisotropy constant within a factor of two for 10, but another order can reverse its sign. r²SCAN has no unique form for spins that can tilt. On 60 random magnets with small cells, in the DFT code but with smearing, older PAW data and coarser k-meshes, the spin–orbit part in its multicollinear form, which we trust less, differed from the projected form's by a median of 21%, and had the other sign for 6. In the projected form, second variation came within 10% of self-consistent runs for 56 of the 58 of those that had both."}, "notes": ["In the calculated order, spins are opposed in all of the Fe–V pairs at 2.55 Å and in none of the Co–V pairs at 2.59 Å. The real crystal's pattern can be another.", "With so heavy an element, second variation can be a third off a self-consistent result.", "The anisotropy is for 0 K, and includes the dipolar energy. We haven't tested the orbital moments against measurements.", "An element's sites are numbered as they come in the structure.", "The remaining notes are on the crystal's structure and ground state.", "r²SCAN puts the magnetic metals Cr, Fe and Co too low in energy beside many of their compounds, so one that has been made can seem unstable, most of all where that element is among its competing phases.", "r²SCAN can give a metal moments that are too large, or that the real one lacks, and can choose the wrong order."], "caution": "The crystal's structure or ground state is in some doubt; see the notes after the results.", "structure": {"cell": {"a": 4.189, "c": 5.932}, "sites": [["V", "2g", 0, 0.5, 0.2444], ["Fe", "1a", 0, 0, 0], ["Co", "1c", 0.5, 0.5, 0.5], ["Ir", "1b", 0.5, 0.5, 0], ["Ir", "1d", 0, 0, 0.5], ["Al", "2g", 0, 0.5, 0.7449]], "relaxed_in": "r²SCAN", "starting_structure": "a calculated one from the Open Quantum Materials Database"}, "values": {"anisotropy_constant_MJ_per_m3": -0.73, "anisotropy_energy_meV_per_magnetic_atom": -0.12, "easy_plane_at_right_angles_to": "c", "direction_is_clear_of_the_k_point_error": true, "orbital_moments_μB": {"spins along c": {"V": -0.014, "Fe": 0.035, "Co": 0.025, "Ir1": 0.036, "Ir2": 0.002}, "spins along a": {"V": 0.004, "Fe": 0.023, "Co": 0.026, "Ir1": 0.029, "Ir2": -0.009}}}, "ground_state": {"method": "r²SCAN", "program": "dft", "energy_above_hull_meV_per_atom": 43, "magnetic_order": "ferrimagnetic", "kind_of_order_is_decided_in_this_method": false}, "notes_on_the_results": {"notes": ["Spin–orbit coupling is added to the collinear state by second variation. In r²SCAN the spin moments within atomic spheres are V 0.53, Fe −2.31, Co 1.62, Ir1 −0.09, Ir2 0.06 μB. The magnetic atoms are taken to be those of V, Fe and Co.", "The spins lie in the plane at right angles to c. Along c they cost 0.118 meV per magnetic atom more, so K = −0.73 MJ/m³, to within about 0.07 from the k-points and how they are summed.", "In meV per magnetic atom, the energy along a less that along c is made of −0.099 from spin–orbit coupling in second variation with smearing, −0.013 from removing the smearing and −0.006 from the dipolar fields between the atoms (without a sample's shape). Half the change in each element's spin–orbit energy is V −0.033, Fe +0.091, Co +0.002, Ir −0.170, Al +0.001. That splits what two elements cause together equally between them, and would add up to the first part if second order were exact.", "Orbital moments are means over a site's atoms, projected on orthogonalised (Löwdin) atomic orbitals, in second variation, and positive where parallel to the atom's spin.", "The dipolar part is summed over the spin density of the run without spin–orbit coupling. It leaves out each atom's field on itself, taking an atom to be all the points that lie nearest to it.", "In its projected form, r²SCAN sees the spin density only along the direction that is being tested, so a tilt of the spins away from that direction has no exchange field.", "The finest k-mesh has 15,309 points. The directions' energies are summed on it by tetrahedra, which have no smearing but converge more slowly with the k-mesh. The density, the spin and orbital moments and the elements' shares have a Gaussian smearing of 0.1 eV. The PAW data and the cutoff, of 627 eV, are the defaults of the DFT code.", "The remaining notes are on the crystal's structure and ground state.", "The magnetic order is undecided, since the lowest states are too close to rank with confidence."]}, "run_times": {"this_property": ["r²SCAN single point (8 atoms, 567 k-points, spin-polarised): 34 s on 4 vCPUs (Intel Xeon).", "NumPy and SciPy, dipolar sum over the spin density: 4 s on 4 vCPUs (Intel Xeon).", "r²SCAN single point with force-theorem magnetic anisotropy, continued from the converged state, 2 runs (8 atoms, 567 k-points, spin-polarised): 5.0 min (4,536-point k-mesh for the non-self-consistent bands) and 10 min (15,309-point k-mesh for the non-self-consistent bands) on 4 vCPUs (Intel Xeon).", "Together these used 64 vCPU-minutes."]}}